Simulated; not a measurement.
{"formula": "Cs3NdMo3O12", "space_group": "Pnma", "property": "electric field gradients and quadrupole couplings", "method": {"name": "r²SCAN", "program": "our DFT code", "known_error": "In our tests on 74 crystals, 83 quadrupole couplings of various elements lay typically 10% from the measured ones, and within 25% four times in five, though small ones can be far off."}, "notes": ["The gradients are for atoms at rest. Vzz is the tensor's principal value of largest size. A coupling is the size of eQVzz/h, for the isotope's tabulated quadrupole moment Q (Stone, IAEA, INDC(NDS)-0833, 2021). A site's number counts its element's sites in the structure's order.", "Any hyperfine field from the 4f moments of Nd is left out.", "The remaining notes are on the crystal's structure and ground state.", "Nd is calculated as trivalent, with its 4f electrons held in the core, so their moment and levels are left out. Its PAW file is pslibrary's, regenerated with an added f projector that was set by agreement with VASP.", "The gap in r²SCAN is usually too narrow, but the 4f levels that are left out, above all Pr's and Tb's, can really lie inside a wide gap, and make the real one narrower still."], "caution": "Some of these results are doubtful; see the notes after them.", "structure": {"cell": {"a": 9.298, "b": 6.384, "c": 25.815}, "sites": [["Cs", "4c", 0.0242, 0.25, 0.093], ["Cs", "4c", 0.0976, 0.25, 0.6822], ["Cs", "4c", 0.1923, 0.25, 0.2587], ["Nd", "4c", 0.3165, 0.25, 0.96], ["Mo", "4c", 0.1142, 0.25, 0.8251], ["Mo", "4c", 0.2588, 0.25, 0.5254], ["Mo", "4c", 0.4804, 0.25, 0.1012], ["O", "4c", 0.0692, 0.25, 0.5165], ["O", "4c", 0.1416, 0.25, 0.8939], ["O", "4c", 0.2804, 0.25, 0.7921], ["O", "4c", 0.3006, 0.25, 0.5909], ["O", "4c", 0.3393, 0.25, 0.0554], ["O", "4c", 0.4035, 0.25, 0.1632], ["O", "8d", 0.0218, 0.0225, 0.8052], ["O", "8d", 0.0868, 0.02, 0.4039], ["O", "8d", 0.1692, 0.526, 0.9936]], "relaxed_in": "r²SCAN", "starting_structure": "a measured one from the Crystallography Open Database"}, "values": {"sites": {"Cs1": {"Vzz_1e21_V_per_m2": 4.97, "asymmetry": 0.7, "isotope": "133Cs", "quadrupole_coupling_size_MHz": 0.412, "highest_NQR_line_MHz": 0.084}, "Cs2": {"Vzz_1e21_V_per_m2": -5.59, "asymmetry": 0.66, "isotope": "133Cs", "quadrupole_coupling_size_MHz": 0.464, "highest_NQR_line_MHz": 0.095}, "Cs3": {"Vzz_1e21_V_per_m2": 5.94, "asymmetry": 0.66, "isotope": "133Cs", "quadrupole_coupling_size_MHz": 0.493, "highest_NQR_line_MHz": 0.101}, "Nd": {"Vzz_1e21_V_per_m2": null}, "Mo1": {"Vzz_1e21_V_per_m2": 4.13, "asymmetry": 0.45, "isotope": "95Mo", "quadrupole_coupling_size_MHz": 2.2, "highest_NQR_line_MHz": 0.636}, "Mo2": {"Vzz_1e21_V_per_m2": -3.92, "asymmetry": 0.02, "isotope": "95Mo", "quadrupole_coupling_size_MHz": 2.09, "highest_NQR_line_MHz": 0.626}, "Mo3": {"Vzz_1e21_V_per_m2": 4.65, "asymmetry": 0.12, "isotope": "95Mo", "quadrupole_coupling_size_MHz": 2.48, "highest_NQR_line_MHz": 0.74}, "O1": {"Vzz_1e21_V_per_m2": -2.07, "asymmetry": 0.88, "Vzz_axis": "at 89° to its shortest bond (to Mo)", "isotope": "17O", "quadrupole_coupling_size_MHz": 1.28, "highest_NQR_line_MHz": 0.346}, "O2": {"Vzz_1e21_V_per_m2": 2.32, "asymmetry": 0.19, "Vzz_axis": "towards a neighbouring Mo", "isotope": "17O", "quadrupole_coupling_size_MHz": 1.44, "highest_NQR_line_MHz": 0.428}, "O3": {"Vzz_1e21_V_per_m2": 1.12, "asymmetry": 0.83, "Vzz_axis": "towards a neighbouring Mo", "isotope": "17O", "quadrupole_coupling_size_MHz": 0.696, "highest_NQR_line_MHz": 0.189}, "O4": {"Vzz_1e21_V_per_m2": 0.61, "asymmetry": 0.27, "Vzz_axis": "along c (towards a neighbouring Mo)", "isotope": "17O", "quadrupole_coupling_size_MHz": 0.376, "highest_NQR_line_MHz": 0.111}, "O5": {"Vzz_1e21_V_per_m2": 1.95, "asymmetry": 0.81, "Vzz_axis": "towards a neighbouring Mo", "isotope": "17O", "quadrupole_coupling_size_MHz": 1.21, "highest_NQR_line_MHz": 0.33}, "O6": {"Vzz_1e21_V_per_m2": 1.27, "asymmetry": 0.05, "Vzz_axis": "towards a neighbouring Mo", "isotope": "17O", "quadrupole_coupling_size_MHz": 0.788, "highest_NQR_line_MHz": 0.236}, "O7": {"Vzz_1e21_V_per_m2": 1.12, "asymmetry": 0.6, "Vzz_axis": "towards a neighbouring Mo", "isotope": "17O", "quadrupole_coupling_size_MHz": 0.696, "highest_NQR_line_MHz": 0.197}, "O8": {"Vzz_1e21_V_per_m2": 2.05, "asymmetry": 0.22, "Vzz_axis": "towards a neighbouring Mo", "isotope": "17O", "quadrupole_coupling_size_MHz": 1.27, "highest_NQR_line_MHz": 0.377}, "O9": {"Vzz_1e21_V_per_m2": 2.28, "asymmetry": 0.69, "Vzz_axis": "towards a neighbouring Mo", "isotope": "17O", "quadrupole_coupling_size_MHz": 1.41, "highest_NQR_line_MHz": 0.393}}}, "ground_state": {"method": "r²SCAN", "program": "our DFT code", "energy_above_hull_meV_per_atom": 3, "magnetic_order_without_4f_moments": "none"}, "notes_on_the_results": {"notes": ["In 10²¹ V/m², Vzz comes out as +6.39 (asymmetry 0.30) at Nd. That isn't given as a value, since the 4f electrons are frozen as a round shell, which leaves out their own gradient.", "By Löwdin's projections, O1's p orbital along the axis of Vzz holds 1.68 electrons, and the two across it 1.60 each on average; O2's p orbital along the axis of Vzz holds 1.55 electrons, and the two across it 1.66 each on average; O9's p orbital along the axis of Vzz holds 1.54 electrons, and the two across it 1.64 each on average. These counts move charge from anions to cations, so they compare only between sites with like neighbours, and to about 0.03 electron. In our tests an imbalance of under 0.2 electron followed the gradient poorly.", "Where the asymmetry is near 1, Vzz's sign and axis say little."]}, "run_times": {"this_property": ["Our DFT code, r²SCAN single point with electric field gradients (76 atoms, 24 k-points): 62 s on 16 vCPUs (AMD EPYC).", "Our DFT code, r²SCAN single point (76 atoms, 24 k-points): 87 s on 16 vCPUs (AMD EPYC).", "Together these used 40 vCPU-minutes."]}}